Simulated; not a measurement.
{"formula": "Hf6MnRu5", "space_group": "Immm", "property": "Mössbauer parameters", "of": {"nucleus": "99Ru"}, "method": {"name": "r²SCAN", "program": "dft", "known_error": "In our tests its isomer shifts missed 11 measured ones by 0.06 mm/s on average, of a range of 1.9."}, "notes": ["The parameters are for atoms at rest. Velocities are for the γ ray of 89.4 keV. The coupling is eQVzz, for the excited level's tabulated quadrupole moment Q of +231 mb (Stone, IAEA, INDC(NDS)-0833, 2021). A site's number counts its element's sites in the structure's order.", "The isomer shift is against Ru metal, from the density at the nucleus by a straight line that is fitted to the measured shifts of 11 sites. Four of those are complex ions, which we calculated in salts of our own choice. We haven't compared this nucleus's calculated couplings with measured ones.", "Spin–orbit coupling is left out, which can move the gradients at and beside Hf. In our tests it moved some heavy elements' by next to nothing, and Bi's in Bi₂Se₃ by over half."], "values": {"sites": {"Ru1": {"isomer_shift_mm_per_s": -0.03, "quadrupole_coupling_mm_per_s": -0.23, "Vzz_1e21_V_per_m2": -2.92, "asymmetry": 0.29, "Vzz_axis": "along b"}, "Ru2": {"isomer_shift_mm_per_s": -0.03, "quadrupole_coupling_mm_per_s": 0.12, "Vzz_1e21_V_per_m2": 1.51, "asymmetry": 0.25, "Vzz_axis": "along b"}, "Ru3": {"isomer_shift_mm_per_s": -0.09, "quadrupole_coupling_mm_per_s": 0.06, "Vzz_1e21_V_per_m2": 0.74, "asymmetry": 0.45, "Vzz_axis": "along b"}}, "mean_isomer_shift_mm_per_s": -0.06}, "structure": {"cell": {"a": 4.549, "b": 6.434, "c": 13.64}, "sites": [["Hf", "4g", 0, 0.2456, 0], ["Hf", "8l", 0, 0.2523, 0.3353], ["Mn", "2b", 0, 0.5, 0.5], ["Ru", "2c", 0.5, 0.5, 0], ["Ru", "4i", 0, 0, 0.167], ["Ru", "4j", 0.5, 0, 0.3332]], "relaxed_in": "r²SCAN", "starting_structure": "a calculated one from the Alexandria database"}, "ground_state": {"method": "r²SCAN", "program": "dft", "energy_above_hull_meV_per_atom": 19, "magnetic_order": "none"}, "notes_on_the_results": {"notes": ["By Löwdin's projections, Ru1's d orbitals hold 7.41 electrons, and dxy + dx²−y² − (dxz + dyz)/2 − dz² is +0.02, with z along the axis of Vzz; Ru2's d orbitals hold 7.41 electrons, and dxy + dx²−y² − (dxz + dyz)/2 − dz² is −0.01, with z along the axis of Vzz; Ru3's d orbitals hold 7.43 electrons, and dxy + dx²−y² − (dxz + dyz)/2 − dz² is +0.01, with z along the axis of Vzz. These counts move charge from anions to cations, so they compare only between sites with like neighbours, and to about 0.03 electron. A positive imbalance makes Vzz more positive, but uneven p orbitals, which aren't counted, often outweigh it."]}, "run_times": {"this_property": ["r²SCAN single point with electric field gradients, 2 runs (12 atoms): 23 s (480 k-points) and 25 s (960 k-points) on 16 vCPUs.", "r²SCAN single point (12 atoms, 480 k-points): 29 s on 16 vCPUs (Intel Xeon).", "Together these used 21 vCPU-minutes."]}}